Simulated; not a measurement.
{"layers_of": "SiH", "formula": "SiH", "series": "Only the coverage changes.", "face": "CoSi₂(111)", "about": "Part of a network of reactions for the thermal atomic layer deposition of CoSi2 on itself. The slab was cut from the crystal at rev-vdW-DF2's lattice (a = 5.349 Å), and is 10.7 Å thick, with its lowest 50% of atoms held and Si outermost. In rev-vdW-DF2 it had the lowest surface energy of 18 endings of 9 low-index faces that aren't polar, each in its smallest cell, at chemical potentials midway between those of the film's equilibria with its two neighbouring solids. In rev-vdW-DF2's tests of this slab with Cl, CO and an adatom, a finer k-mesh than the energies' moved an energy of adsorption by up to 0.02 eV (1.6%), a wider cell (where the site was the same) by 0.01 eV (1.2%), and more held layers by 0.09 eV (7.5%), where the percentages are of those energies' mean size.", "method": "Plane-wave PAW DFT in our DFT code. rev-vdW-DF2 made the structures and vibrations, from starts that learned potentials proposed, and r²SCAN+rVV10, optB88-vdW and RPBE are single points on those structures. optB88-vdW is close kin to rev-vdW-DF2, so their agreement shows little. RPBE has no dispersion, so it binds large fragments too weakly, to the slab and to each other. A star marks what is adsorbed. Energies are electronic, with no zero-point energy unless they say so. PET-MAD ran with D3 dispersion. The slab is Co36Si72, with its lowest 54 atoms held, in a cell of 1.12 nm² by 27.5 Å, with a dipole correction. Its k-mesh is 2×2 shifted for structures and 3×3 shifted for energies, which are extrapolated from a Gaussian smearing of 0.2 eV. Each energy had a search for lower electronic states. rev-vdW-DF2's also tested for a magnet, and the other methods have spin only where it found one. Each layer is the lowest that was found with every copy whole and touching the slab, and with no atom of the slab over about 1.8 Å from its site. It has to repeat with the cell, so an order that doesn't fit is missed. Copies may not come within bonding distance, of about 1.25 single bonds, except by metal, Si or B atoms, or as bare P. Nothing here tests a layer against breaking up, or against a compound of the film.", "known_errors": ["Against 9 binding energies of H, O and small molecules on Ru, Rh and Ir, derived from measurements, the mean absolute error was 0.33 eV (29% of the mean size) in rev-vdW-DF2, 0.49 (43%) in r²SCAN+rVV10, 0.33 (29%) in optB88-vdW and 0.29 (25%) in RPBE. In rev-vdW-DF2, all of them were too strong. RPBE's error is mostly that of NH₃ and two alkanes, which it binds too weakly or not at all. In rev-vdW-DF2, 7 differences between them of over 0.2 eV (0.61 on average) were 25% off, and 100% had the right sign. So rev-vdW-DF2 missed our pass mark (0.2 eV and 25%, with differences under 50% off and 85% right in sign). Trends between faces are barely tested. No measured case had a halogen, a precursor or a large ligand, or was on Mo or a compound.", "Against the 7 densest layers seen in vacuum on Ru and Rh, the mean absolute error was 0.10 of a layer (17% of the mean size) in rev-vdW-DF2, 0.14 (23%) in r²SCAN+rVV10, 0.10 (17%) in optB88-vdW and 0.08 (14%) in RPBE. Ours end where one more molecule binds by under 30 kT, partly at assumed temperatures, and Cl's and Br's were 56% and 31% too dense in rev-vdW-DF2, though slow sticking may limit the measured ones. Against 2 measured falls of binding with coverage on Ru, the mean absolute error was 0.18 eV (41% of the mean size) in rev-vdW-DF2, 0.15 (34%) in r²SCAN+rVV10, 0.18 (40%) in optB88-vdW and 0.07 (16%) in RPBE. So rev-vdW-DF2 met our pass mark (20% in the layers, and 0.2 eV and 50% in the falls). No measured case was of a large ligand, or on Mo or a compound.", "For 42 random fragments and faces, a search twice as long from another seed differed by 0.010 eV a copy on average over 216 counts (4% of their mean change with coverage), and 0.24 at worst, where no atom of the slab had moved by over 0.8 Å. Where one had, it was 0.037 eV a copy on average over 69 counts (11% of their mean change with coverage), and 0.23 at worst.", "In 54 random cases with no spin in the narrower cells, VASP's r²SCAN+rVV10 gave the changes in a copy's mean energy with coverage within 0.011 eV of this program's on average (2.4% of their mean size), and 0.05 eV at worst."], "search": "At each count the learned potential PET-MAD began 64 to 96 relaxations, of ordered and random arrangements and of changes to the lowest. Another learned potential also ranked the lowest, with short anneals. DFT relaxed up to 4 of each count, and a lower one may exist.", "reaction": "SiH4(g) → SiH* + 1.5 H2(g)", "how_to_read": "A further copy's energy is the mean for those added since the row before. Structures have z from the clean slab's highest atom. Distances between copies leave out H. Only the last listed copy vibrates, with everything else still, and it needn't be a typical one.", "clean_face_in_rev-vdW-DF2": {"sides_Å": [[11.35, 0.0], [-5.67, 9.83]], "repeats_of_its_smallest_cell": 9, "work_function_eV": 5.15, "highest_atoms_Å": "Si 0.03 2.17 -1.44; Si -1.86 5.44 -1.44; Si -3.75 8.72 -1.44; Si 3.81 2.17 -1.44; Si 1.92 5.44 -1.44; Si 0.03 8.72 -1.44; Si 7.59 2.17 -1.44; Si 5.70 5.44 -1.44; Si 3.81 8.72 -1.44; Co 1.92 1.08 -0.68; Co 0.03 4.35 -0.68; Co -1.86 7.63 -0.68; Co 5.70 1.08 -0.68; Co 3.81 4.35 -0.68; Co 1.92 7.63 -0.68; Co 9.48 1.08 -0.68; Co 7.59 4.35 -0.68; Co 5.70 7.63 -0.68; Si 11.37 -0.01 0.00; Si 9.48 3.26 0.00; Si 7.59 6.54 0.00; Si 3.80 -0.01 0.00; Si 1.91 3.26 0.00; Si 0.02 6.54 0.00; Si 7.59 -0.01 0.00; Si 5.70 3.26 0.00; Si 3.80 6.54 0.00"}, "layers": [{"copies": 1, "per_nm²": 0.9, "each_further_copy_eV": {"rev-vdW-DF2": -0.69, "r²SCAN+rVV10": -1.0, "optB88-vdW": -0.46, "RPBE": -0.57, "range": "0.54 eV, 79% of their mean size (0.54 eV without RPBE)", "signs": "agree"}, "in_rev-vdW-DF2": {"copies_by_their_bonds": {"Si to 3 Co and 4 Si": 1}, "bonds_to_the_slab_Å": {"Si–Co": "2.50 to 2.51", "Si–Si": "2.47 to 2.51"}, "mean_bader_charge_e": 0.26, "work_function_eV": 4.94, "largest_move_of_a_slab_atom_Å": 0.2, "the_last_copy's_wavenumbers_cm-1": "222 222 279 579 579 2114", "structure_Å": "Si -1.88 12.00 0.87; H -1.88 12.01 2.36"}}, {"copies": 3, "per_nm²": 2.7, "each_further_copy_eV": {"rev-vdW-DF2": -0.91, "r²SCAN+rVV10": -1.04, "optB88-vdW": -0.78, "RPBE": -0.6, "range": "0.44 eV, 53% of their mean size (0.26 eV without RPBE)", "signs": "agree"}, "mean_of_all_copies_eV": {"rev-vdW-DF2": -0.84, "r²SCAN+rVV10": -1.03, "optB88-vdW": -0.67, "RPBE": -0.59}, "in_rev-vdW-DF2": {"copies_by_their_bonds": {"Si to 1 Co and 2 Si": 3}, "bonds_to_the_slab_Å": {"Si–Co": "2.25", "Si–Si": "2.49 to 2.50"}, "to_the_nearest_other_copy_Å": "2.50", "contacts_of_bonding_length_between_copies": {"Si–Si": 3}, "mean_bader_charge_e": 0.08, "work_function_eV": 4.56, "largest_move_of_a_slab_atom_Å": 0.11, "the_last_copy's_wavenumbers_cm-1": "233 267 329 503 573 2124", "structure_Å": "Si 6.32 1.46 1.54; H 5.78 1.15 2.89; Si 7.57 3.62 1.54; H 7.57 4.25 2.90; Si 8.82 1.46 1.53; H 9.36 1.15 2.89"}}, {"copies": 6, "per_nm²": 5.4, "each_further_copy_eV": {"rev-vdW-DF2": -0.61, "r²SCAN+rVV10": -0.66, "optB88-vdW": -0.51, "RPBE": -0.29, "range": "0.37 eV, 71% of their mean size (0.15 eV without RPBE)", "signs": "agree"}, "mean_of_all_copies_eV": {"rev-vdW-DF2": -0.72, "r²SCAN+rVV10": -0.84, "optB88-vdW": -0.59, "RPBE": -0.44}, "in_rev-vdW-DF2": {"copies_by_their_bonds": {"Si to 1 Co and 2 Si": 6}, "bonds_to_the_slab_Å": {"Si–Co": "2.29 to 2.35", "Si–Si": "2.39 to 2.55"}, "to_the_nearest_other_copy_Å": "2.37 to 2.38", "contacts_of_bonding_length_between_copies": {"Si–Si": 3}, "mean_bader_charge_e": 0.06, "work_function_eV": 4.5, "largest_move_of_a_slab_atom_Å": 0.19, "the_last_copy's_wavenumbers_cm-1": "184 287 316 478 601 2099", "structure_Å": "Si 6.84 4.77 1.58; H 7.55 4.39 2.84; Si 2.63 1.52 1.56; H 1.95 1.10 2.83; Si 5.66 6.83 1.57; H 5.71 7.65 2.82; Si 3.79 3.60 1.52; H 3.72 4.42 2.77; Si -1.17 8.07 1.56; H -1.87 7.67 2.82; Si 1.21 8.12 1.55; H 1.90 7.73 2.83"}}, {"copies": 9, "per_nm²": 8.1, "each_further_copy_eV": {"rev-vdW-DF2": -0.71, "r²SCAN+rVV10": -0.88, "optB88-vdW": -0.53, "RPBE": -0.36, "range": "0.52 eV, 84% of their mean size (0.35 eV without RPBE)", "signs": "agree"}, "mean_of_all_copies_eV": {"rev-vdW-DF2": -0.72, "r²SCAN+rVV10": -0.86, "optB88-vdW": -0.57, "RPBE": -0.41}, "in_rev-vdW-DF2": {"copies_by_their_bonds": {"Si to 1 Co and 2 Si": 9}, "bonds_to_the_slab_Å": {"Si–Co": "2.24 to 2.34", "Si–Si": "2.37 to 2.53"}, "to_the_nearest_other_copy_Å": "2.38 to 2.52", "contacts_of_bonding_length_between_copies": {"Si–Si": 6}, "mean_bader_charge_e": 0.06, "work_function_eV": 4.23, "largest_move_of_a_slab_atom_Å": 0.14, "the_last_copy's_wavenumbers_cm-1": "231 262 335 493 567 2113", "structure_Å": "Si 6.84 4.79 1.58; H 7.59 4.41 2.82; Si 2.54 1.56 1.55; H 1.89 1.09 2.81; Si 5.64 6.84 1.58; H 5.70 7.67 2.83; Si 5.73 0.37 1.51; H 5.77 1.02 2.86; Si -0.07 3.56 1.56; H -0.10 4.38 2.81; Si 10.15 1.46 1.55; H 9.35 1.13 2.78; Si 3.80 3.59 1.55; H 3.68 4.42 2.79; Si -1.19 8.00 1.55; H -1.75 7.71 2.90; Si 1.30 8.01 1.53; H 1.84 7.72 2.90"}}, {"copies": 10, "per_nm²": 9.0, "each_further_copy_eV": {"rev-vdW-DF2": 0.1, "r²SCAN+rVV10": 0.12, "optB88-vdW": 0.19, "RPBE": 0.45, "range": "0.35 eV, 163% of their mean size (0.09 eV without RPBE)", "signs": "agree"}, "mean_of_all_copies_eV": {"rev-vdW-DF2": -0.64, "r²SCAN+rVV10": -0.76, "optB88-vdW": -0.49, "RPBE": -0.33}, "in_rev-vdW-DF2": {"copies_by_their_bonds": {"Si to 1 Co and 2 Si": 9, "Si to 1 Si": 1}, "bonds_to_the_slab_Å": {"Si–Co": "2.24 to 2.32", "Si–Si": "2.39 to 2.79"}, "to_the_nearest_other_copy_Å": "2.29 to 2.50", "contacts_of_bonding_length_between_copies": {"Si–Si": 8}, "mean_bader_charge_e": 0.06, "work_function_eV": 4.22, "largest_move_of_a_slab_atom_Å": 0.14, "the_last_copy_is_bonded": "Si to 1 Co and 2 Si", "the_last_copy's_wavenumbers_cm-1": "190 240 347 454 674 2029", "structure_Å": "Si -1.46 10.36 2.59; H -1.62 10.17 4.07; Si -5.68 6.97 1.53; H -5.70 7.60 2.88; Si 1.20 7.99 1.57; H 1.94 7.59 2.82; Si 10.10 1.44 1.53; H 9.43 1.03 2.80; Si -0.04 3.48 1.59; H -0.07 4.28 2.86; Si -1.21 8.03 1.66; H -1.82 7.21 2.76; Si 6.13 1.28 1.59; H 7.20 2.03 2.34; Si 6.92 4.80 1.53; H 7.49 4.52 2.88; Si 4.41 4.78 1.55; H 3.86 4.49 2.90; Si 2.21 1.37 1.62; H 1.26 0.75 2.61"}}, {"copies": 11, "per_nm²": 9.9, "each_further_copy_eV": {"rev-vdW-DF2": 0.2, "r²SCAN+rVV10": 0.38, "optB88-vdW": 0.21, "RPBE": 0.64, "range": "0.44 eV, 123% of their mean size (0.18 eV without RPBE)", "signs": "agree"}, "mean_of_all_copies_eV": {"rev-vdW-DF2": -0.56, "r²SCAN+rVV10": -0.66, "optB88-vdW": -0.43, "RPBE": -0.24}, "in_rev-vdW-DF2": {"copies_by_their_bonds": {"Si to 1 Co and 2 Si": 8, "Si to 1 Si": 2, "Si to 1 Co and 1 Si": 1}, "bonds_to_the_slab_Å": {"Si–Co": "2.27 to 2.36", "Si–Si": "2.37 to 2.90"}, "to_the_nearest_other_copy_Å": "2.29 to 2.56", "contacts_of_bonding_length_between_copies": {"Si–Si": 10}, "mean_bader_charge_e": 0.05, "work_function_eV": 4.32, "largest_move_of_a_slab_atom_Å": 0.17, "the_last_copy_is_bonded": "Si to 1 Co and 2 Si", "the_last_copy's_wavenumbers_cm-1": "174 274 379 528 632 2073", "structure_Å": "Si 5.50 3.74 2.71; H 5.55 3.71 4.22; Si 1.25 8.01 1.54; H 1.99 7.57 2.77; Si 5.64 6.96 1.55; H 5.58 7.80 2.79; Si -0.07 3.48 1.61; H -0.07 4.26 2.89; Si 2.15 1.31 1.63; H 1.16 0.74 2.61; Si 7.24 4.96 1.70; H 8.40 5.19 2.63; Si 5.89 1.58 1.73; H 7.26 1.46 2.36; Si -1.54 10.25 2.63; H -1.73 10.15 4.12; Si 10.07 1.45 1.55; H 9.45 1.01 2.83; Si -1.17 8.03 1.68; H -1.71 7.11 2.74; Si 3.76 4.85 1.65; H 2.55 5.19 2.48"}}, {"copies": 12, "per_nm²": 10.8, "each_further_copy_eV": {"rev-vdW-DF2": 0.29, "r²SCAN+rVV10": 0.51, "optB88-vdW": 0.29, "RPBE": 0.83, "range": "0.54 eV, 112% of their mean size (0.22 eV without RPBE)", "signs": "agree"}, "mean_of_all_copies_eV": {"rev-vdW-DF2": -0.49, "r²SCAN+rVV10": -0.56, "optB88-vdW": -0.37, "RPBE": -0.15}, "in_rev-vdW-DF2": {"copies_by_their_bonds": {"Si to 1 Co and 2 Si": 7, "Si to 1 Si": 3, "Si to 1 Co and 1 Si": 1, "Si to 1 Co and 3 Si": 1}, "bonds_to_the_slab_Å": {"Si–Co": "2.26 to 2.36", "Si–Si": "2.35 to 2.92"}, "to_the_nearest_other_copy_Å": "2.31 to 3.50", "contacts_of_bonding_length_between_copies": {"Si–Si": 10}, "mean_bader_charge_e": 0.05, "work_function_eV": 4.42, "largest_move_of_a_slab_atom_Å": 0.18, "the_last_copy_is_bonded": "Si to 1 Co and 3 Si", "the_last_copy's_wavenumbers_cm-1": "197 241 354 428 689 2040", "structure_Å": "Si -2.00 9.44 2.67; H -2.12 9.58 4.17; Si 5.04 3.28 2.67; H 5.19 3.31 4.17; Si -4.27 6.51 2.67; H -4.15 6.53 4.17; Si 1.48 7.89 1.46; H 2.24 7.46 2.68; Si 10.15 1.59 1.61; H 9.51 1.20 2.90; Si -0.04 3.64 1.55; H -0.02 4.41 2.83; Si -2.14 7.32 1.73; H -1.39 6.19 2.39; Si 5.40 1.07 1.78; H 6.64 0.89 2.63; Si 7.07 4.32 1.77; H 8.07 3.50 2.56; Si 3.39 4.53 1.63; H 2.33 5.18 2.45; Si 5.29 7.58 1.66; H 4.49 8.52 2.52; Si 1.85 0.76 1.64; H 1.66 1.84 2.66"}}, {"copies": 15, "per_nm²": 13.5, "each_further_copy_eV": {"rev-vdW-DF2": 0.91, "r²SCAN+rVV10": 0.94, "optB88-vdW": 1.07, "RPBE": 1.31, "range": "0.40 eV, 38% of their mean size (0.16 eV without RPBE)", "signs": "agree"}, "mean_of_all_copies_eV": {"rev-vdW-DF2": -0.21, "r²SCAN+rVV10": -0.26, "optB88-vdW": -0.08, "RPBE": 0.14}, "in_rev-vdW-DF2": {"copies_by_their_bonds": {"Si to 1 Co and 2 Si": 5, "Si to 1 Co and 1 Si": 3, "Si to 1 Si": 3, "no bond to the slab": 2, "Si to 1 Co": 1, "Si to 3 Co and 4 Si": 1}, "bonds_to_the_slab_Å": {"Si–Co": "2.28 to 2.45", "Si–Si": "2.32 to 2.92"}, "to_the_nearest_other_copy_Å": "2.28 to 2.76", "contacts_of_bonding_length_between_copies": {"Si–Si": 17, "H–Si": 2}, "mean_bader_charge_e": 0.05, "work_function_eV": 4.19, "largest_move_of_a_slab_atom_Å": 0.58, "the_last_copy_is_bonded": "Si to 1 Co and 1 Si", "the_last_copy's_wavenumbers_cm-1": "211 261 366 611 647 2069", "structure_Å": "Si 4.16 0.15 2.90; H 4.18 0.34 4.40; Si 7.23 4.57 2.17; H 8.10 3.61 2.93; Si 10.07 1.45 1.63; H 9.00 1.57 2.67; Si 1.96 8.44 1.72; H 3.20 8.88 2.45; Si 2.33 1.17 1.81; H 2.56 2.53 2.44; Si -1.97 7.86 2.14; H -0.73 7.21 2.98; Si 3.39 4.86 1.55; H 2.09 5.36 2.25; Si 0.78 6.62 2.55; H 0.91 6.10 3.95; Si 7.51 6.75 3.04; H 7.26 6.90 4.52; Si 5.81 7.83 1.81; H 4.64 7.30 2.60; Si 0.04 3.43 1.52; H 0.16 4.18 2.82; Si 0.43 0.17 2.71; H 0.20 0.20 4.20; Si 5.09 3.70 2.54; H 4.88 2.91 3.81; Si -1.81 5.35 0.81; H -1.67 5.26 2.29; Si 0.43 10.49 1.69; H 1.26 11.49 2.44"}}], "denser_layers": "With 16 copies PET-MAD's relaxations left no such layer: a copy broke up (18 starts); a copy rose out of contact with the slab (13 starts); one of the slab's atoms left its site (1 start). DFT didn't try that count. So the last row is where the search ended, and a real layer may saturate before or after it.", "whether_the_methods_agree_on_further_copies": {"margin_eV": 0.05, "on_each_member's_sign": {"agree": 8, "disagree": 0}, "on_each_pair's_order": {"agree": 23, "disagree": 2, "too_close_to_tell": 3}}, "run_times": ["a search for a fragment's layers with the learned potential PET-MAD (144 atoms): 3,312 s on 16 vCPUs (AMD EPYC).", "anneals by molecular dynamics, and relaxations with a learned potential, and not DFT, 8 runs (110 to 138 atoms): 113 to 150 s each on one shared H100.", "relaxations with a learned potential, and not DFT, 8 runs (110 to 138 atoms): 1 to 2 s each on one shared H100.", "rev-vdW-DF2 relaxation of a slab in our DFT code, 26 runs (108 to 138 atoms): 32 to 187 s each on 16 vCPUs (AMD EPYC, Intel Xeon).", "rev-vdW-DF2 single point on a slab in our DFT code, with a search for lower electronic states, 10 runs (108 to 138 atoms): 19 to 465 s each on 16 vCPUs (AMD EPYC).", "r²SCAN+rVV10 single point on a slab in our DFT code, with a search for lower electronic states, 9 runs (108 to 138 atoms): 115 to 277 s each on 16 vCPUs (AMD EPYC).", "optB88-vdW single point on a slab in our DFT code, with a search for lower electronic states, 9 runs (108 to 138 atoms): 45 to 80 s each on 16 vCPUs (AMD EPYC).", "RPBE single point on a slab in our DFT code, with a search for lower electronic states, 9 runs (108 to 138 atoms): 34 to 61 s each on 16 vCPUs (AMD EPYC).", "rev-vdW-DF2 force constants of an adsorbate by finite differences in our DFT code, 8 runs (110 to 138 atoms): 184 to 279 s each on 16 vCPUs (AMD EPYC)."]}